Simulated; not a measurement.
{"formula": "TiNbPd", "space_group": "P-3m1", "property": "plasma frequency and Fermi velocity", "method": {"name": "r²SCAN", "program": "The DFT code and BoltzTraP2 26.3.1", "known_error": "In our tests on 28 metals, its plasma frequencies missed the measured ones by 13% in the median and were mostly too high, most of all in the magnets Fe and FeSn, at 1.7 and 2.6 times the measured."}, "notes": ["BoltzTraP2 interpolated the bands from 606 irreducible k-points. The sums over the Fermi surface are at 300 K, without spin–orbit coupling. The plasma frequency is Drude's, unscreened. All electrons are taken to have one mean free path λ, which isn't calculated. Correlations that make electrons heavier are left out."], "values": {"plasma_frequency_eV": 4.27, "rms_fermi_velocity_1e5_m_per_s": 3.61, "resistivity_times_mean_free_path_1e-16_ohm_m2": 10.9, "lowest_plasma_frequency_eV": 3.69, "highest_plasma_frequency_eV": 5.23, "resistivity_times_mean_free_path_along_best_axis_1e-16_ohm_m2": 7.67, "resistivity_times_mean_free_path_along_worst_axis_1e-16_ohm_m2": 13.7}, "structure": {"cell": {"a": 4.42, "c": 5.697}, "sites": [["Ti", "2c", 0, 0, 0.2442], ["Nb", "2d", "1/3", "2/3", 0.4052], ["Pd", "2d", "1/3", "2/3", 0.9011]], "relaxed_in": "r²SCAN", "starting_structure": "a calculated one from the Alexandria database"}, "ground_state": {"method": "r²SCAN", "program": "dft", "energy_above_hull_meV_per_atom": 67, "magnetic_order": "none"}, "notes_on_the_results": {"notes": ["The plasma frequency is 3.69 eV in the ab plane and 5.23 along c, with a root mean square of 4.27. On their own k-mesh, these sums have 0.86 states per eV and atom at the Fermi level.", "The resistivity times λ is 13.7 × 10⁻¹⁶ Ω m² in the ab plane and 7.67 along c, with a harmonic mean of 10.9."]}, "run_times": {"this_property": ["r²SCAN single point with band energies, 4 runs (6 atoms, 525 k-points): from 19 s (bands at 98 k-points) to 38 s (bands at 320 k-points) on 4 vCPUs (Intel Xeon), summing to 1.8 min.", "r²SCAN single point with band energies (6 atoms, 525 k-points, bands at 606 k-points): 12 s on 16 vCPUs (Intel Xeon).", "BoltzTraP2, band interpolation and Boltzmann transport, 3 runs (6 atoms, 5 bands): from 6 s (98 irreducible k-points) to 8 s (606 irreducible k-points) on 4 vCPUs (AMD EPYC), summing to 21 s.", "Together these used 12 vCPU-minutes."]}}